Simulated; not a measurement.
{"formula": "AgIBr4", "space_group": "C2/c", "property": "one free layer's structure and bands, and the energy to peel it off the crystal", "method": {"name": "r²SCAN+rVV10, with HSE06 for the gap that is marked so", "program": "dft", "known_error": "In our tests its exfoliation energies lay within the wide scatter of measurements for three crystals and 35% under the one measurement for a fourth, the gaps of 11 monolayers were on average a fifth narrower than tunnelling spectra give on a substrate (which itself narrows them), and the ionisation energies of three dichalcogenides were within 0.15 eV of the usual values on a substrate, so that with the narrow gaps their affinities came out 0.4 to 0.6 eV too large, while wide-gap BN's ionisation energy was 1.5 eV too small. Those tests were all without HSE06."}, "notes": ["Here k is in the reciprocal vectors of the layer's cell.", "The layer's other figures leave out spin–orbit coupling.", "The shortest contact between the crystal's layers is Br–Br.", "The layer was relaxed with about 14 Å of vacuum between its images, keeping its symmetry, and wasn't tested for distortions or unstable vibrations. Its cell is converged to about 0.3% by its stress, with any steps made between relaxations in fixed cells.", "The space group and the ground state are the bulk crystal's, as are the sizes of the errors in the later notes, though their warnings about the method hold for the layer too.", "The remaining notes are on the crystal's structure and ground state.", "r²SCAN+rVV10 puts Cu's and Ag's filled d levels too high, so such a compound's gap is typically 1 to 2 eV too narrow, and can close."], "caution": "Some of these results are doubtful; see the notes after them.", "structure": {"free_layer": {"layer_group_in_its_standard_setting": "p112/a", "cell": {"a": 7.322, "b": 7.326, "gamma": 90.15}, "columns": ["element", "x", "y", "height_Å"], "atoms": [["Ag", 0.25, 0.75, -0.003], ["Ag", 0.75, 0.25, 0.003], ["I", 0.25, 0.25, -1.825], ["I", 0.75, 0.75, 1.825], ["Br", 0.0545, 0.9357, -1.847], ["Br", 0.4455, 0.5643, -1.847], ["Br", 0.5634, 0.0547, -1.847], ["Br", 0.9366, 0.4453, -1.847], ["Br", 0.0634, 0.5547, 1.847], ["Br", 0.4366, 0.9453, 1.847], ["Br", 0.5545, 0.4357, 1.847], ["Br", 0.9455, 0.0643, 1.847]], "relaxed_in": "r²SCAN+rVV10"}, "bulk_crystal": {"cell": {"a": 7.306, "b": 14.763, "c": 7.266, "beta": 88.84}, "sites": [["Ag", "4e", 0, 0.253, 0.25], ["I", "4e", 0, 0.8749, 0.25], ["Br", "8f", 0.1929, 0.125, 0.0639], ["Br", "8f", 0.1827, 0.3757, 0.4501]], "relaxed_in": "r²SCAN+rVV10", "starting_structure": "a calculated one from the Alexandria database"}}, "values": {"exfoliation_energy_meV_per_Å2": 11.4, "exfoliation_energy_meV_per_atom": 50, "exfoliation_energy_from_a_better_stacking_meV_per_Å2": 13.5, "layer_band_gap_eV": 1.76, "layer_gap_is_direct": null, "layer_least_direct_gap_eV": 1.83, "layer_least_direct_gap_at": "a point near k = (0.49, −0.07)", "layer_band_gap_hse06_eV": 2.53, "layer_band_gap_with_spin_orbit_eV": 1.72, "layer_ionisation_energy_eV": 6.8, "layer_electron_affinity_eV": 5.05, "layer_magnetic_order": "none", "layer_thickness_between_outermost_nuclei_Å": 3.69, "layer_strain_when_freed_percent": {"least": -0.4, "greatest": 1.5}, "layer_spacing_in_the_crystal_Å": 7.38, "shortest_contact_between_layers_Å": 3.79}, "ground_state": {"method": "r²SCAN+rVV10", "program": "dft", "energy_above_hull_meV_per_atom": 20, "magnetic_order": "none"}, "notes_on_the_results": {"notes": ["By an estimate from runs of rigid layers, the crystal would gain 2.2 meV/Å² by sliding its layers to another stacking.", "The layer's gap comes out indirect, with its valence top at k = (0.5, −0.5) and its conduction bottom at a point near k = (0.5, −0.07), but by under 0.1 eV, too little for the method to settle.", "In HSE06, by the DFT code, at the same positions and without spin–orbit coupling, the layer's gap is 2.53 eV, direct or nearly so. The crystal's gap in HSE06 is 2.42 eV.", "In the DFT code's r²SCAN+rVV10, the layer's gap is 1.72 eV with spin–orbit coupling and 1.76 eV without.", "The remaining notes are on the crystal's structure and ground state.", "Another structure of this formula, one built by analogy with a form of AgAuCl₄, in space group C2/c too but with its atoms arranged differently, lies 14 meV per atom below the crystal."]}, "run_times": {"this_property": ["r²SCAN+rVV10 single point, 9 runs (12 atoms): from 9 s (8 k-points, cell with vacuum) to 40 s (4×4×4 k-mesh) on 4 vCPUs, summing to 4.0 min.", "r²SCAN+rVV10 single point, 41 runs (12 atoms, 4×4×4 k-mesh): 6 to 18 s each on 16 vCPUs, summing to 6.5 min.", "r²SCAN+rVV10 relaxation in a fixed cell, 6 runs (12 atoms, 16 k-points, cell with vacuum): from 10 s (5 steps) to 18 s (4 steps) on 16 vCPUs, summing to 75 s.", "r²SCAN+rVV10 single point with band energies, 6 runs (12 atoms, cell with vacuum): from 10 s (12 k-points, bands at 42 k-points) to 22 s (12 k-points, bands at 63 k-points) on 16 vCPUs, summing to 98 s.", "HSE06 single point with band energies (12 atoms, 9 k-points, bands at 6 k-points, cell with vacuum): 34 s on 32 vCPUs (Intel Xeon).", "HSE06 single point with band energies (12 atoms, 32 k-points, bands at 6 k-points): 18 s on 16 vCPUs (AMD EPYC).", "r²SCAN+rVV10+SOC single point with band energies (12 atoms, 8 k-points, bands at 16 k-points, cell with vacuum): 22 s on 16 vCPUs (Intel Xeon).", "Together these used 3.2 vCPU-hours."]}}